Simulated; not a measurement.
{"formula": "CaY2F8", "space_group": "Fmm2", "property": "large polarons", "method": {"name": "r²SCAN, by Fröhlich's model and Feynman's solution of it, from the band masses, the Born charges and the vibrations at Γ", "program": "dft", "known_error": "In our tests on six simple semiconductors and halides, the electrons' coupling lay within 20% of the value that follows from measurements in five (listed by Devreese, arXiv:cond-mat/0004497) and was half of it in CuCl (whose measured phonon we took from memory), and holes, edges of d or f bands and compounds of Pb, Bi or Po weren't tested."}, "notes": ["Masses are in electron masses, at the polar phonons' energy from each band edge, and α is the Fröhlich coupling. The model leaves out short-range forces, which can trap a carrier whatever its α.", "Here k is in the reciprocal vectors of the cell that is given.", "The remaining notes are on the crystal's structure and ground state.", "The gap of a halide in r²SCAN is typically 25 to 35% too narrow, by our tests."], "caution": "Some of these results are doubtful; see the notes after them.", "structure": {"cell": {"a": 7.135, "b": 10.721, "c": 8.369}, "sites": [["Ca", "4a", 0, 0, 0], ["Y", "8c", 0, 0.1791, 0.4068], ["F", "4a", 0, 0, 0.2593], ["F", "4a", 0, 0, 0.5527], ["F", "8c", 0, 0.2281, 0.1462], ["F", "16e", 0.1922, 0.1404, 0.8957]], "relaxed_in": "r²SCAN", "starting_structure": "a calculated one from the Alexandria database"}, "values": {"electron_frohlich_coupling": 4.39, "electron_polaron_binding_meV": 236, "electron_polaron_mass_m_e": 1.9, "hole_frohlich_coupling": 22.2, "hole_polaron_binding_meV": null, "hole_polaron_mass_m_e": null, "mean_longitudinal_polar_phonon_meV": 51}, "ground_state": {"method": "r²SCAN", "program": "dft", "energy_above_hull_meV_per_atom": 52, "magnetic_order": "none"}, "notes_on_the_results": {"notes": ["ε∞ is 2.23 and ε₀ is 8.25, and 1/ε∞ − 1/ε₀, as a mean over directions, is 0.326. The longitudinal polar modes that screen most lie between 24 and 66 meV.", "Electrons, at Γ: the conductivity mass is 0.64, and α uses ⟨√m⟩² = 0.64. Summed over the polar modes, α is 4.39, and with a mean phonon of 51 meV the length √(ħ/2mω) is 10.9 Å. The polaron is bound by 236 meV, and its mass is 1.9.", "Holes, at a point near k = (0.67, 0, 0): the conductivity mass is 13, and α uses ⟨√m⟩² = 16. Summed over the polar modes, α is 22.24, and with a mean phonon of 50 meV the length √(ħ/2mω) is 2.2 Å. The polaron is bound by 2760 meV, and its mass is 100000. With the band's anisotropy, the coupling is taken to add to the polaron's mass as α = 25.23 would in a round band. By direction and band, the masses run from about 8.3 to 60 or more, so one mass stands for them only roughly. The polaron's binding and mass count as no value, since so strongly coupled a carrier may well trap itself and hop, which a large polaron's model doesn't describe.", "In this method a strain lowers the structure's energy, so it is mechanically unstable, and these values are for it undistorted."]}, "run_times": {"this_property": ["r²SCAN DFPT Γ-point phonons, permittivity and Born charges with their ground state (11 atoms, 75 k-points, further k-points of its own for the field's response): 22 s on 16 vCPUs (AMD EPYC).", "r²SCAN single point with band energies, 5 runs (11 atoms, 75 k-points): from 6 s (bands at 11 k-points) to 20 s (bands at 99 k-points) on 4 vCPUs (Intel Xeon), summing to 58 s.", "Together these used 9.7 vCPU-minutes."]}}